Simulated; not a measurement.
{"formula": "Ti2ON", "space_group": "P4/mmm", "property": "phonon-limited electrical resistivity", "method": {"name": "An attempt at harmonic phonons and their coupling to each spin's electrons by linear response in PBEsol, without spin–orbit coupling", "program": "dft", "known_error": "It leaves out magnons and disorder of the spins, and in our tests it gave 0.24 to 0.79 times the measured resistivities of seven magnets that are ordered at 300 K, and Fe's current a polarisation of 21%, against 77% measured in a film (arXiv:2412.20531)."}, "notes": ["It's in PBEsol since the DFT code's linear response in r²SCAN doesn't take magnets."], "caution": "The crystal's structure or ground state is in some doubt; see the notes after the results.", "values": {"resistivity_300K_microohm_cm": null}, "structure": {"cell": {"a": 3, "c": 4.247}, "sites": [["Ti", "1a", 0, 0, 0], ["Ti", "1d", 0.5, 0.5, 0.5], ["O", "1b", 0, 0, 0.5], ["N", "1c", 0.5, 0.5, 0]], "relaxed_in": "r²SCAN", "starting_structure": "an ordered model of a disordered alloy, made by putting other elements into a structure from the Materials Project or the Crystallography Open Database and relaxing it with the learned potential PET-OMat"}, "ground_state": {"method": "r²SCAN", "program": "dft", "energy_above_hull_meV_per_atom": 130, "magnetic_order": "antiferromagnetic", "kind_of_order_is_decided_in_this_method": false}, "notes_on_the_results": {"notes": ["No value is given. PBEsol loses its moments, so the response would be of another state than the ground state's. Either state may be the real one.", "The remaining notes are on the crystal's structure and ground state.", "The magnetic order is undecided, since the lowest states are too close to rank with confidence. Only some starts reach its moments, and DFT often gives such a metal moments that the real one lacks, so this one's may not be real."]}, "run_times": {"this_property": ["PBEsol single point, 3 runs (8 atoms): from 6 s (120 k-points, spin-polarised) to 14 s (1,152 k-points, spin-polarised) on 4 vCPUs (AMD EPYC), summing to 31 s.", "PBEsol relaxation (8 atoms, 540 k-points, 6 steps): 13 s on 4 vCPUs (AMD EPYC).", "Together these used 2.9 vCPU-minutes."]}}